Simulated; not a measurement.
{"formula": "BiScO3", "space_group": "P2_1/c", "property": "effective masses", "method": {"name": "r²SCAN without spin–orbit coupling or phonons, as the bare bands' conductivity masses, averaged over each edge's carriers at 300 K", "program": "The DFT code and BoltzTraP2 26.3.1"}, "notes": ["A carrier's mass is the harmonic mean over directions.", "The distance to the next band is the least at one k-point, among the states within 0.1 eV of the edge.", "Spin–orbit coupling on its heavy atoms can change the masses markedly.", "Coordinates of k are in the reciprocal axes of the conventional cell.", "The remaining notes are on the crystal's structure and ground state.", "With spin–orbit coupling a gap in r²SCAN is usually too narrow, so it needn't be nearer the real one than the gap without."], "caution": "Some of these results are doubtful; see the notes after them.", "values": {"electron_mass_mₑ": 0.64, "electron_masses_by_direction_mₑ": {"at 5° from a": 0.53, "along b": 0.6, "at 5° from the normal to the ab plane": 0.9}, "electron_density_of_states_mass_mₑ": 1.0, "effective_density_of_conduction_states_at_300_K_per_cm3": 2.6e+19, "conduction_bottom_at": "near k = (0.5, 0.37, 0)", "distance_to_the_next_conduction_band_eV": 0.05, "hole_mass_mₑ": 4.7, "hole_masses_by_direction_mₑ": {"at 4° from the normal to the ab plane": 2.2, "along b": 7.2, "at 4° from a": 17}, "hole_density_of_states_mass_mₑ": 9.6, "effective_density_of_valence_states_at_300_K_per_cm3": 7.5e+20, "valence_top_at": "near k = (0, 0.27, 0)", "distance_to_the_next_valence_band_eV": 0.0}, "structure": {"cell": {"a": 6.638, "b": 5.567, "c": 7.676, "beta": 99.14}, "sites": [["Bi", "4e", 0.1436, 0.2184, 0.142], ["Sc", "4e", 0.4257, 0.7434, 0.0707], ["O", "4e", 0.1297, 0.6558, 0.5783], ["O", "4e", 0.2898, 0.0796, 0.4495], ["O", "4e", 0.4953, 0.5939, 0.3317]], "relaxed_in": "r²SCAN", "starting_structure": "a calculated one from the Alexandria database"}, "ground_state": {"method": "r²SCAN", "program": "dft", "energy_above_hull_meV_per_atom": 57, "magnetic_order": "none"}, "notes_on_the_results": {"notes": ["The remaining notes are on the crystal's structure and ground state.", "Another structure of this formula, one from the Materials Project in space group C2/c, lies 31 meV per atom below the crystal.", "Without spin–orbit coupling, a wide gap in r²SCAN of an oxide of Bi is typically within about 10% of the measured edge of absorption."], "on_the_method": {"known_error": "We have no test on bands as narrow as its holes', whose masses depend strongly on the functional, and whose real carriers often hop as small polarons."}}, "run_times": {"this_property": ["r²SCAN single point with band energies, 6 runs (20 atoms, 36 k-points): from 9 s (bands at 63 k-points) to 26 s (bands at 320 k-points) on 16 vCPUs (AMD EPYC), summing to 1.9 min.", "r²SCAN single point with band energies (20 atoms, 36 k-points, bands at 2 k-points): 11 s on 4 vCPUs (AMD EPYC).", "BoltzTraP2, band interpolation and Boltzmann transport (20 atoms, 6 bands, 656 irreducible k-points): 35 s on 4 vCPUs (AMD EPYC).", "Together these used 33 vCPU-minutes."]}}